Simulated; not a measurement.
{"film": "amorphous WO₃", "guest": "In", "method": "Plane-wave PAW DFT in our DFT code, at Γ, in fixed periodic cells with one added atom of the guest. Many starts were proposed by a learned potential, and r²SCAN found every structure here, with a cutoff of 330 eV, coarse grids and a held total spin. Energies are single points at those structures, with a free spin and the program's search for lower electronic states, in r²SCAN, r²SCAN+rVV10 and PBEsol at 570 eV, and in HSE06 and DD-PBE0 at 510 eV. (The cutoffs are smooth, and the program's warnings quote their upper ends, 10% higher.) Another method may prefer another site, spin or path than r²SCAN's. DD-PBE0 is PBE0 with 1/ε∞ of exact exchange, here 0.29. A full shell with a wide gap was tested for a magnetic state only in r²SCAN. There is no spin–orbit coupling, and no thermal or zero-point term. A cell's highest filled and lowest empty Kohn–Sham levels are given where they lie at the guest, shifted for its images, which can put them outside the gap.", "cells": "The film is modelled by 6 periodic cells, with no surface, which were chosen from 7 for a low energy and a wide gap. First the learned potential PET-MAD-S 1.6 quenched them from the melt at a median rate of about 70 K/ps, with springs to keep hot anions from pairing. r²SCAN, in an earlier build of our DFT code, then aged each by keeping whichever of over 100 local disturbances lowered it, and r²SCAN+rVV10 relaxed it to zero stress. The cells that are wide enough to use are open ones, with large voids and many terminal O. This record uses 2 of them.", "check_against_measurements": "We found no measured energy of solution or charge level to check these against. Ten ions' bonds in silica, two silicate glasses and As₂Se₃ were a mean of 3.7% from those in X-ray absorption, and mostly too long, which missed our mark of 3%. The measured ions have compensating charges nearby, which these lack, and six are in a glass of another composition.", "known_errors": "Cells scatter by a median 0.14 eV, and in 10 trials another seed's first search moved the stablest energy by a mean of 0.15 eV (each about 6% of a typical one), and at worst by 0.65 eV. In cells four times as large, 9 energies at charge +1 moved by a mean of 0.02 eV (about 1%), 16 at +2 by 0.10 eV (2%), and 10 at higher charges by 0.25 eV (5%), and at worst by 0.53 eV. About a tenth of charged sites have a potential that is centred away from the guest, and can be further off. VASP's r²SCAN, at the same structures, differed from 21 energies of solution by a mean of 0.04 eV (1.5%). A search twice as hard found a site over 0.1 eV lower for 16 of 81 charges, and ended that much higher for 3. Real films have rarer and deeper sites, and other defects, than a few small cells do, and their density may differ.", "film_alone": {"atoms_in_a_cell": {"O": 81, "W": 27}, "density_g_per_cm3": 5.0, "gap_at_Γ_eV": {"r²SCAN": 2.71, "r²SCAN+rVV10": 2.71, "PBEsol": 2.35, "HSE06": 3.7, "DD-PBE0": 4.81}}, "definitions": "An energy of solution is that of moving one atom from its own crystal (tetragonal In, relaxed in each semilocal method on a dense mesh), or from the vacuum, to the lowest site found in a cell. Any electrons go to or from the middle of that method's gap. A real contact sets another Fermi level, and each eV higher adds the charge × 1 eV, so a negative energy needn't mean that the metal dissolves. A charge is the whole cell's, and needn't be the guest's oxidation state. Its images are corrected by Kumagai and Oba's scheme. Charges from 0 to +3 were tried. A learned potential relaxed over 100 starts in a cell, in its voids and its bonds, and at each charge r²SCAN relaxed the lowest few and some others. In cell 1 r²SCAN also started from low sites found there for Al, Ga and Ir. In cell 2 r²SCAN also started from low sites found there for Ir, Ga and Ru. The guest replaces no atom, so a slow reaction with the film could end lower. A charge has values only if r²SCAN leaves no loose electron, hole or spin in the film in at least half of the cells, though the film's own bonds may take up or give a pair of electrons. A level under 0 or over the gap lies in a band. Two of the film's atoms count as bonded up to 0.33 Å over their covalent radii's sum, unless both are Si, Ge, B or P and they share two or more N, O or C neighbours. A bond is listed as broken or made only if their distance also changes by over 0.5 Å, and a metal's contacts with metals, Si or Ge aren't listed.", "stablest_charge_at_mid-gap": {"r²SCAN": "+3", "r²SCAN+rVV10": "+3", "PBEsol": "+3", "HSE06": "+3", "DD-PBE0": "+3"}, "its_mean_energy_of_solution_eV": {"from_its_crystal": {"r²SCAN": -5.46, "r²SCAN+rVV10": -5.31, "PBEsol": -4.52}, "from_the_free_atom": {"r²SCAN": -7.86, "r²SCAN+rVV10": -7.95, "PBEsol": -7.24, "HSE06": -8.52, "DD-PBE0": -8.78}}, "references'_moments_μB": {"the_free_atom": 1.0}, "methods_agree_on": {"the_sign_from_its_crystal": true, "the_sign_from_the_free_atom": true}, "by_charge": {"+3": {"mean_from_its_crystal_eV": {"r²SCAN": -5.46, "r²SCAN+rVV10": -5.31, "PBEsol": -4.52}, "mean_from_the_free_atom_eV": {"r²SCAN": -7.86, "r²SCAN+rVV10": -7.95, "PBEsol": -7.24, "HSE06": -8.52, "DD-PBE0": -8.78}, "r²SCAN_lowest_sites": {"cell 1": {"from_its_crystal_eV": -5.56, "charge_correction_in_that_eV": 0.34, "film's_bonds_changed": {"broken": {"W–O": 20}, "made": {"W–O": 16}}, "neighbours_Å": "O 2.03, O 2.05, O 2.05, O 2.09, O 2.20", "guest's_Bader_charge_e": 2.13, "cell's_moment_μB": 0, "atoms_within_3.6_Å_of_the_guest_xyz": "O 1.94 -0.04 -0.60; O -0.81 1.65 0.91; O -1.56 -1.21 -0.57; O 0.45 -0.72 1.91; O -0.33 0.80 -2.02; O 0.76 -3.07 -0.80; O -2.34 -1.93 1.87"}, "cell 2": {"from_its_crystal_eV": -5.36, "charge_correction_in_that_eV": 0.61, "film's_bonds_changed": {"broken": {"W–O": 6}, "made": {"W–O": 4}}, "neighbours_Å": "O 2.09, O 2.12, O 2.16, O 2.19, O 2.24, O 2.25", "guest's_Bader_charge_e": 2.14, "cell's_moment_μB": 0, "atoms_within_3.6_Å_of_the_guest_xyz": "O -1.56 1.28 -0.57; O 0.84 -1.87 0.55; O 1.00 1.36 1.35; O 1.83 0.13 -1.19; O -0.46 -1.04 -1.93; O -1.35 -0.28 1.77; O -2.29 -2.42 -0.43; W -1.99 -1.80 -2.27; O 0.57 -1.10 3.36"}}}}, "charges_with_no_value": {"0": "In r²SCAN an electron lies in the film, away from the guest, in most or all of the cells.", "+1": "In r²SCAN an electron lies in the film, away from the guest, in most or all of the cells.", "+2": "In r²SCAN an electron lies in the film, away from the guest, in most or all of the cells."}, "run_times": ["the guest's starting places, by geometry alone, 2 runs: 13 to 15 s each on 4 vCPUs (Intel Xeon).", "relaxations with a learned potential, and not DFT, 16 runs (109 atoms): 5 to 23 s each on one shared H100.", "relaxations at each charge, in r²SCAN at the searches' cutoff, in our DFT code, 2 runs (109 atoms): 7,116 to 8,310 s each on 8 vCPUs (Intel Xeon).", "relaxations at each charge, in r²SCAN at the searches' cutoff, in our DFT code, 7 runs (109 atoms): 76 to 572 s each on 4 vCPUs (AMD EPYC, AMD EPYC 9755).", "single points in r²SCAN, then r²SCAN+rVV10, then PBEsol, with the search for lower states, in our DFT code, 6 runs (108 to 109 atoms): 149 to 1,144 s each on 8 vCPUs (AMD EPYC, AMD EPYC 9755, Intel Xeon 6975P-C).", "single points in HSE06, then DD-PBE0, with the search for lower states, in our DFT code, 2 runs (108 atoms): 16 to 29 s each on one H200.", "relaxations of the film with the guest taken out, in r²SCAN at the searches' cutoff, in our DFT code, 4 runs (108 atoms): 331 to 731 s each on 4 vCPUs (AMD EPYC, AMD EPYC 9755).", "single points in r²SCAN, with the search for lower states, in our DFT code, 4 runs (108 atoms): 194 to 298 s each on 8 vCPUs (AMD EPYC 9755).", "single points in HSE06, then DD-PBE0, with the search for lower states, in our DFT code, 4 runs (109 atoms): 19 to 131 s each on one H100.", "the free atom in r²SCAN, in our DFT code (1 atoms): 252 s on 8 vCPUs (AMD EPYC).", "the free atom in r²SCAN+rVV10, in our DFT code (1 atoms): 210 s on 8 vCPUs (AMD EPYC).", "the free atom in PBEsol, in our DFT code (1 atoms): 164 s on 8 vCPUs (AMD EPYC).", "the free atom in HSE06, in our DFT code (1 atoms): 143 s on 8 vCPUs (AMD EPYC).", "the free atom in DD-PBE0, in our DFT code (1 atoms): 202 s on 8 vCPUs (AMD EPYC).", "the guest's own crystal, relaxed in r²SCAN, in our DFT code (1 atoms): 46 s on 8 vCPUs (AMD EPYC).", "the guest's own crystal, relaxed in r²SCAN+rVV10, in our DFT code (1 atoms): 32 s on 8 vCPUs (AMD EPYC).", "the guest's own crystal, relaxed in PBEsol, in our DFT code (1 atoms): 26 s on 8 vCPUs (AMD EPYC)."]}